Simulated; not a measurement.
{"formula": "Bi2(SeO3)3", "space_group": "P2_1/c", "property": "point defect", "of": {"defect": "Cl on O's site", "site": ["O", "4e", 0.057, 0.0506, 0.4326]}, "method": {"name": "HSE06 supercell at one k-point, with the atoms held where r²SCAN left them after a search in PBEsol, and corrected for its size", "program": "VASP 6.6.1, with our DFT code for the band gap and the permittivities, and pydefect 0.10.1 for the correction", "known_error": "Twenty donors' levels were 0.13 eV from measured ones on average, but the eight deeper than 0.1 eV were 0.3 off and the worst 1.2."}, "notes": ["Charges from +1 to −1 were calculated, in a supercell of 112 atoms whose images lie 9.5 Å apart. There, at one mean-value k-point, away from Γ, VASP relaxed ten defect structures with PBEsol, and then, with r²SCAN, the best at each charge that the defect held. A relaxation stops, often at its first step in the second functional, once it is predicted to gain under 4 meV more in the first or 8 meV in the second, and that gain is counted. One that runs out of steps may have up to 50 meV left. The size correction (after Kumagai and Oba) uses a static permittivity of 15 to 26 by axis. Of three sites it is on the one that is lowest at a charge of +1, by 0.51 and 0.81 eV in PBEsol. Its other charges were started only there, and on another site its levels may differ. Of the nine sites that O has, only three were calculated.", "Only the nearest neighbours are listed, so longer bonds may be left out.", "In such a compound of Bi, HSE06's gap may be too wide as well as too narrow, and the levels' depths err with it.", "The remaining notes are on the crystal's structure and ground state.", "With spin–orbit coupling a gap in r²SCAN is usually too narrow, so it needn't be nearer the real one than the gap without."], "caution": "The crystal's structure or ground state is in some doubt; see the notes after the results.", "values": {"host_band_gap_eV": 4.78, "stable_charges": [1, 0, -1], "transition_levels": [{"charges": "+1/0", "above_valence_band_eV": 2.63, "below_conduction_band_eV": 2.15}, {"charges": "0/-1", "above_valence_band_eV": 2.95, "below_conduction_band_eV": 1.83}]}, "structure": {"cell": {"a": 13.543, "b": 4.735, "c": 15.402, "beta": 117.67}, "sites": [["Bi", "4e", 0.1534, 0.1377, 0.3439], ["Bi", "4e", 0.3313, 0.1332, 0.6887], ["Se", "4e", 0.0682, 0.7165, 0.1234], ["Se", "4e", 0.3293, 0.6224, 0.5185], ["Se", "4e", 0.4286, 0.5934, 0.8673], ["O", "4e", 0.0452, 0.6505, 0.7181], ["O", "4e", 0.057, 0.0506, 0.4326], ["O", "4e", 0.1567, 0.0551, 0.6827], ["O", "4e", 0.2131, 0.7039, 0.4109], ["O", "4e", 0.288, 0.6789, 0.6061], ["O", "4e", 0.2976, 0.0359, 0.293], ["O", "4e", 0.3179, 0.2377, 0.0102], ["O", "4e", 0.4127, 0.5573, 0.3395], ["O", "4e", 0.4892, 0.0337, 0.3003]], "relaxed_in": "r²SCAN", "starting_structure": "a measured one from the Crystallography Open Database"}, "ground_state": {"method": "r²SCAN", "program": "our DFT code", "energy_above_hull_meV_per_atom": 0, "magnetic_order": "none"}, "notes_on_the_results": {"notes": ["VASP then ran HSE06 on three of the defect's structures and on the perfect cell, with the atoms held. Those are the states that were stable in r²SCAN or might become so, and the hybrid hasn't tested any other charge. The valence-band top is the perfect cell's highest level, moved by r²SCAN's step from its k-point to the true top, and the gap of 4.8 eV is HSE06's by our DFT code. These values leave out spin–orbit coupling, which narrows the ground state's gap by 0.72 eV.", "As the Fermi level rises through the gap, the defect's charge goes from +1 to 0, then −1. (+1/0) lies 2.63 eV above the valence-band top and 2.15 eV below the conduction-band bottom. (0/−1) lies 2.95 eV above the valence-band top and 1.83 eV below the conduction-band bottom.", "Counting from the valence-band top, the study from r²SCAN's energies, in the same gap, has (+1/0) at 2.53 eV; (0/−1) at 2.93 eV.", "At a charge of +1, it has 1 Se at 2.32 Å and 1 Bi at 3.01 Å, where O had 1 Se at 1.70 Å and 1 Bi at 2.32 Å, and lies 0.8 Å off the site. At a charge of 0, with one unpaired electron and 59% of the atoms' spin on one Se, it has 2 Bi at 2.74 to 2.93 Å, 2 Se at 2.87 to 3.02 Å and 7 O at 2.99 to 3.30 Å, where O had 2 Se at 1.70 to 3.14 Å, 1 Bi at 2.32 Å and 3 O at 2.51 to 3.15 Å, and lies 1.1 Å off the site. At a charge of −1, it has 2 Bi at 2.71 to 2.83 Å, 7 O at 2.97 to 3.28 Å and 2 Se at 3.00 to 3.05 Å, where O had 2 Se at 1.70 to 3.14 Å, 1 Bi at 2.32 Å and 3 O at 2.51 to 3.15 Å, and lies 1.1 Å off the site, and one Se atom has moved 0.7 Å away from the defect's site.", "The remaining notes are on the crystal's structure and ground state.", "The ground state's band edges weren't searched for again with spin–orbit coupling, so its gap with that may be too wide.", "Without spin–orbit coupling, a wide gap in r²SCAN of an oxide of Bi is typically within about 10% of the measured edge of absorption."]}, "run_times": {"this_property": ["Our DFT code, HSE06 single point with band energies (56 atoms, 8 k-points, bands at 5 k-points): 7.0 min on 32 vCPUs (AMD EPYC).", "Our DFT code, r²SCAN single point with band energies (56 atoms, 30 k-points, bands at 4 k-points): 17 s on 16 vCPUs (AMD EPYC).", "Our DFT code, r²SCAN DFPT Γ-point phonons, permittivity and Born charges with their ground state (56 atoms, 15 k-points, further k-points of its own for the field's response): 7.0 min on 16 vCPUs (AMD EPYC).", "pydefect, finite-size charge corrections, 11 runs: 2 to 4 s each on 4 vCPUs (AMD EPYC), summing to 33 s.", "Its runs, timed or not, include those on the perfect crystal, and the semilocal search for the defect's structures."]}}